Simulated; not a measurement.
{"formula": "Cs2(PF6)F2", "space_group": "C2/m", "property": "magnetocrystalline anisotropy and orbital moments", "method": {"name": "r²SCAN with spin–orbit coupling, by second variation with a local stand-in for r²SCAN's exchange–correlation kernel in the spins' response", "program": "dft", "known_error": "Our tests hardly cover such a crystal, and so don't give its error."}, "notes": ["These values belong to the calculated collinear order, which may well not be the real one, and another order would have others.", "Orbital moments are means over a site's atoms, within atomic spheres, in second variation, and positive where parallel to the atom's spin.", "The finest k-mesh has 288 points, with 133 empty bands and a smearing of 0.05 eV.", "The anisotropy is for 0 K, and includes the dipolar energy. We haven't tested the orbital moments against measurements.", "An element's sites are numbered as they come in the structure.", "The remaining notes are on the crystal's structure and ground state.", "Where the moments lie on non-metals, the gap in r²SCAN can be far narrower than a hybrid functional's.", "r²SCAN can choose the wrong magnetic order, or give one to a crystal that really has none."], "caution": "Some of these results are doubtful; see the notes after them.", "values": {"anisotropy_constant_MJ_per_m3": 0.0044, "anisotropy_energy_meV_per_magnetic_atom": 0.0032, "easy_axis": "[0.37 0 1]", "hard_axis": "[3 0 −4]", "direction_is_clear_of_the_known_error": false, "orbital_moments_μB": {"spins along [0.37 0 1]": {"F2": 0.0}, "spins along b": {"F2": 0.004}}}, "structure": {"cell": {"a": 11.524, "b": 8.286, "c": 5.325, "beta": 112.94}, "sites": [["Cs", "4i", 0.3177, 0, 0.7157], ["P", "2a", 0, 0, 0], ["F", "4i", 0.071, 0, 0.794], ["F", "4i", 0.4332, 0, 0.3147], ["F", "8j", 0.0958, 0.1384, 0.182]], "relaxed_in": "r²SCAN", "starting_structure": "a calculated one from the Alexandria database"}, "ground_state": {"method": "r²SCAN", "program": "dft", "energy_above_hull_meV_per_atom": 48, "magnetic_order": "ferromagnetic", "kind_of_order_is_decided_in_this_method": false}, "notes_on_the_results": {"notes": ["These values may be far off, even in sign, since it is an insulator in which F's moment isn't that of a d shell.", "Spin–orbit coupling is added to the collinear state by second variation. In r²SCAN the spin moments within atomic spheres are F2 0.48 μB. Without spin–orbit coupling, and on a rough k-mesh, the gap is about 2.4 eV.", "The easiest direction comes out as [0.37 0 1]. Spins along b cost 0.0032 meV per magnetic atom more, and along [3 0 −4], the hardest, 0.0077. The barrier between the first two is K = 0.0044 MJ/m³. K is less than semilocal functionals usually miss by in an insulator, so which direction is easier isn't settled.", "In meV per magnetic atom, the energy along b less that along [0.37 0 1] is made of +0.0001 from spin–orbit coupling in second variation and +0.0031 from the dipolar fields of every atom's moment, an anion's too (without a sample's shape). Half the change in each element's spin–orbit energy is Cs −0.0051, P +0.0000, F +0.0053. That splits what two elements cause together equally between them, and would add up to the first part if second order were exact.", "The elements' parts nearly cancel, so second variation may be far off a self-consistent result.", "The remaining notes are on the crystal's structure and ground state.", "The magnetic order is undecided, since the lowest states are too close to rank with confidence."]}, "run_times": {"this_property": ["r²SCAN single point with force-theorem magnetic anisotropy (11 atoms, 36 k-points, spin-polarised): 47 s on 4 vCPUs (Intel Xeon).", "r²SCAN single point with force-theorem magnetic anisotropy (11 atoms, 36 k-points, 288-point k-mesh for the non-self-consistent bands, spin-polarised): 61 s on 16 vCPUs (Intel Xeon).", "pymatgen, Ewald sums of magnetic dipoles: 1 s on 4 vCPUs (AMD EPYC).", "Together these used 19 vCPU-minutes."]}}